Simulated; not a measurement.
{"formula": "C3H12BN", "space_group": "P2_1/c", "property": "spin–orbit splittings at the band edges", "method": {"name": "r²SCAN with spin–orbit coupling", "program": "dft", "known_error": "In our tests on 11 semiconductors with no atom heavier than tellurium, r²SCAN's split-off energies were typically 5% under the measured ones (in Carrier and Wei, arXiv:cond-mat/0403409), while its gaps are usually too narrow, and its spin splittings have had only one test against measurement (Sakano et al., arXiv:1205.3005)."}, "notes": ["The bands, and so the gap, were made self-consistent with spin–orbit coupling, with no atom moved.", "The crystal has an inversion, which with time reversal keeps every level twofold, so no band's spins are split.", "Coordinates of k are in the reciprocal axes of the conventional cell.", "The remaining notes are on the crystal's structure and ground state.", "In a crystal of molecules, the gap in r²SCAN+rVV10 was typically 35 to 45% narrower than by G₀W₀ in our tests."], "structure": {"cell": {"a": 9.01, "b": 8.428, "c": 7.192, "beta": 99.56}, "sites": [["C", "4e", 0.0352, 0.1136, 0.298], ["C", "4e", 0.1555, 0.0015, 0.2494], ["C", "4e", 0.3052, 0.0861, 0.2608], ["H", "4e", 0.0221, 0.2162, 0.204], ["H", "4e", 0.0664, 0.158, 0.442], ["H", "4e", 0.0743, 0.5558, 0.2128], ["H", "4e", 0.122, 0.5475, 0.6073], ["H", "4e", 0.1697, 0.599, 0.8471], ["H", "4e", 0.2983, 0.1832, 0.1591], ["H", "4e", 0.3407, 0.1369, 0.4009], ["H", "4e", 0.3243, 0.0399, 0.802], ["H", "4e", 0.3749, 0.6112, 0.1038], ["H", "4e", 0.3971, 0.5681, 0.5903], ["H", "4e", 0.4261, 0.6682, 0.3763], ["H", "4e", 0.431, 0.6168, 0.8117], ["B", "4e", 0.412, 0.5594, 0.2622], ["N", "4e", 0.4267, 0.5214, 0.723]], "relaxed_in": "r²SCAN+rVV10", "starting_structure": "a measured one from the Crystallography Open Database"}, "values": {"r²SCAN_gap_without_the_coupling_eV": 6.72, "r²SCAN_gap_with_the_coupling_eV": 6.72, "valence_top_at": "zone-boundary point k = (0.5, 0, 0)", "conduction_bottom_at": "Γ", "valence_spin_splitting_meV": 0, "valence_spin_splitting_coefficient_α_eV_Å": 0, "conduction_spin_splitting_meV": 0, "conduction_spin_splitting_coefficient_α_eV_Å": 0}, "ground_state": {"method": "r²SCAN+rVV10", "program": "dft", "energy_above_hull_meV_per_atom": 174, "magnetic_order": "none"}, "notes_on_the_results": {"notes": ["Without the coupling, neither edge is a threefold level that lies clear of the other bands, so no split-off energy is given.", "The remaining notes are on the crystal's structure and ground state.", "Its volume ends 7% smaller than in the measured structure from which it began. The calculation leaves out thermal and zero-point expansion."]}, "run_times": {"this_property": ["r²SCAN single point, 2 runs (68 atoms): 6 s (24 k-points) and 12 s (72 k-points) on 16 vCPUs (AMD EPYC).", "r²SCAN single point with band energies, 2 runs (68 atoms, 24 k-points): 6 s (bands at 10 k-points) and 11 s (bands at 53 k-points) on 16 vCPUs (AMD EPYC).", "r²SCAN+SOC single point with band energies (68 atoms, 24 k-points, with a search for the band edges over many further k-points): 15 s on 16 vCPUs (AMD EPYC).", "Together these used 13 vCPU-minutes."]}}